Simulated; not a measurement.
{"formula": "Rb2CdZn2S4", "space_group": "C2/m", "property": "band gap", "method": {"name": "HSE06, without phonons or spin–orbit coupling, but for the values that name the coupling", "program": "dft", "known_error": "In our tests on 150 semiconductors to which it gave 1 to 4 eV, HSE06 missed the measured gap by 0.3 eV on average, and was up to about 1 eV too narrow in ionic ones."}, "structure": {"cell": {"a": 15.517, "b": 3.875, "c": 7.532, "beta": 108.5}, "sites": [["Rb", "4i", 0.1251, 0, 0.5331], ["Cd", "2a", 0, 0, 0], ["Zn", "4i", 0.3276, 0, 0.0156], ["S", "4i", 0.2119, 0, 0.1743], ["S", "4i", 0.4734, 0, 0.2176]], "relaxed_in": "r²SCAN+rVV10", "starting_structure": "a calculated one from the Alexandria database"}, "values": {"band_gap_eV": 3.01, "gap_type": "direct", "valence_top_at": "Γ", "conduction_bottom_at": "Γ", "least_direct_gap_eV": 3.01, "band_gap_with_spin_orbit_eV": 3.01}, "ground_state": {"method": "r²SCAN+rVV10", "program": "dft", "energy_above_hull_meV_per_atom": 15, "band_gap_eV": 2.49, "magnetic_order": "none"}, "notes_on_the_results": {"notes": ["Spin–orbit coupling doesn't change the gap in r²SCAN on this structure, and so is taken not to change HSE06's."]}, "run_times": {"this_property": ["HSE06 single point with band energies (9 atoms, 48 k-points, bands at 2 k-points): 15 s on 16 vCPUs (Intel Xeon).", "r²SCAN single point, 2 runs (9 atoms): 9 s (48 k-points) and 27 s (200 k-points) on 4 vCPUs (Intel Xeon).", "r²SCAN single point with band energies, 2 runs (9 atoms, 48 k-points): 9 s (bands at 5 k-points) and 19 s (bands at 86 k-points) on 4 vCPUs (Intel Xeon).", "r²SCAN+SOC single point with band energies (9 atoms, 48 k-points, with a search for the band edges over many further k-points): 13 s on 16 vCPUs (Intel Xeon).", "Together these used 12 vCPU-minutes.", "Of these, the runs added for a study of the band edges with spin–orbit coupling (methods run: r²SCAN, r²SCAN+SOC) used 7.7 vCPU-minutes.", "A calculation may also rest on runs that weren't added for it."]}}